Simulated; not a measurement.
{"formula": "GdCu3Fe4O12", "space_group": "Im-3", "property": "shifts of the vibrations at Γ with pressure", "method": {"name": "harmonic modes at Γ, from force constants by displacements in r²SCAN+U, in cells with 2% less and more volume, with the shape and atoms relaxed, in the same magnetic order", "program": "The DFT code, with our own scripts for the modes and their slopes", "known_error": "We haven't tested a magnet's slopes against measurement, but in 14 insulators without moments, half of 62 measured slopes, all under 10 cm⁻¹ per GPa, were met within 0.4."}, "notes": ["A Grüneisen parameter is −d ln ν/d ln V, and a slope is that times the frequency over the bulk modulus, both at zero pressure and 0 K.", "In our tests, two codes' Grüneisen parameters differed by up to 0.15 for lines above 170 cm⁻¹, and mostly by up to 0.4 for those from 90 to 150, and none under 90 was compared. For a line near 90 cm⁻¹ that pressure softens fast, they were −5.9 and −4.4.", "Polar modes are taken at their transverse frequencies.", "The magnetic order lowers the symmetry, and so splits some lines. Their means are given.", "The remaining notes are on the crystal's structure and ground state.", "The measured crystal that matches it was made under high pressure, and may be only metastable at normal pressure.", "r²SCAN binds monovalent Cu in oxides too weakly against divalent Cu and the metal, by about 0.1 eV for each Cu atom in our test against measurement. So it makes Cu₂O unstable against CuO and Cu, though the real one is stable.", "In our tests on oxides, the gap in r²SCAN with a U missed measured ones by 0.5 eV on average, and was about as often too wide as too narrow.", "r²SCAN+U can choose the wrong magnetic order, or give one to a crystal that really has none."], "values": {"highest_mode_slope_cm-1_per_GPa": 4.3, "highest_mode_gruneisen_parameter": 1.48, "least_gruneisen_parameter_of_modes_from_50_cm-1": 0.2, "modes": [{"frequency_cm-1": 80, "symmetry": "Tu", "allowed_in": "infrared", "gruneisen_parameter": 5.6, "slope_cm-1_per_GPa": 2.1, "kinetic_energy_and_motion": "Gd 66%"}, {"frequency_cm-1": 152, "symmetry": "Tu", "allowed_in": "infrared", "gruneisen_parameter": 0.2, "slope_cm-1_per_GPa": 0.1, "kinetic_energy_and_motion": "Cu 60%, Fe 24%, O 15%"}, {"frequency_cm-1": 163, "symmetry": "Eu", "allowed_in": "neither Raman nor infrared", "gruneisen_parameter": 0.5, "slope_cm-1_per_GPa": 0.4, "kinetic_energy_and_motion": "Fe 93%"}, {"frequency_cm-1": 175, "symmetry": "Tu", "allowed_in": "infrared", "gruneisen_parameter": 0.54, "slope_cm-1_per_GPa": 0.5, "kinetic_energy_and_motion": "Cu 58%, O 28%"}, {"frequency_cm-1": 209, "symmetry": "Au", "allowed_in": "neither Raman nor infrared", "gruneisen_parameter": 0.46, "slope_cm-1_per_GPa": 0.5, "kinetic_energy_and_motion": "Fe 89%"}, {"frequency_cm-1": 232, "symmetry": "Tu", "allowed_in": "infrared", "gruneisen_parameter": 0.99, "slope_cm-1_per_GPa": 1.1, "kinetic_energy_and_motion": "Fe 56%, Cu 38%"}, {"frequency_cm-1": 235, "symmetry": "Tg", "allowed_in": "Raman", "gruneisen_parameter": 0.82, "slope_cm-1_per_GPa": 0.9, "kinetic_energy_and_motion": "O 100%"}, {"frequency_cm-1": 280, "symmetry": "Tu", "allowed_in": "infrared", "gruneisen_parameter": 1.37, "slope_cm-1_per_GPa": 1.8, "kinetic_energy_and_motion": "O 51%, Fe 43%"}, {"frequency_cm-1": 309, "symmetry": "Tu", "allowed_in": "infrared", "gruneisen_parameter": 1.64, "slope_cm-1_per_GPa": 2.4, "kinetic_energy_and_motion": "Fe 74%, O 19%"}, {"frequency_cm-1": 336, "symmetry": "Tu", "allowed_in": "infrared", "gruneisen_parameter": 1.01, "slope_cm-1_per_GPa": 1.6, "kinetic_energy_and_motion": "O 40%, Fe 35%, Cu 25%"}, {"frequency_cm-1": 346, "symmetry": "Eg", "allowed_in": "Raman", "gruneisen_parameter": 0.95, "slope_cm-1_per_GPa": 1.6, "kinetic_energy_and_motion": "O 100%"}, {"frequency_cm-1": 415, "symmetry": "Tu", "allowed_in": "infrared", "gruneisen_parameter": 0.86, "slope_cm-1_per_GPa": 1.7, "kinetic_energy_and_motion": "O 57%, Cu 32%"}, {"frequency_cm-1": 435, "symmetry": "Tg", "allowed_in": "Raman", "gruneisen_parameter": 2.22, "slope_cm-1_per_GPa": 4.6, "kinetic_energy_and_motion": "O 100%"}, {"frequency_cm-1": 460, "symmetry": "Ag", "allowed_in": "Raman", "gruneisen_parameter": 0.83, "slope_cm-1_per_GPa": 1.8, "kinetic_energy_and_motion": "O 100%"}, {"frequency_cm-1": 481, "symmetry": "Tg", "allowed_in": "Raman", "gruneisen_parameter": 1.7, "slope_cm-1_per_GPa": 3.9, "kinetic_energy_and_motion": "O 100%; stretches Cu–O"}, {"frequency_cm-1": 486, "symmetry": "Au", "allowed_in": "neither Raman nor infrared", "gruneisen_parameter": 2.39, "slope_cm-1_per_GPa": 5.5, "kinetic_energy_and_motion": "O 89%"}, {"frequency_cm-1": 492, "symmetry": "Tu", "allowed_in": "infrared", "gruneisen_parameter": 1.95, "slope_cm-1_per_GPa": 4.6, "kinetic_energy_and_motion": "O 86%"}, {"frequency_cm-1": 512, "symmetry": "Eu", "allowed_in": "neither Raman nor infrared", "gruneisen_parameter": 2.24, "slope_cm-1_per_GPa": 5.5, "kinetic_energy_and_motion": "O 93%"}, {"frequency_cm-1": 565, "symmetry": "Ag", "allowed_in": "Raman", "gruneisen_parameter": 1.19, "slope_cm-1_per_GPa": 3.2, "kinetic_energy_and_motion": "O 100%; stretches Cu–O"}, {"frequency_cm-1": 587, "symmetry": "Tu", "allowed_in": "infrared", "gruneisen_parameter": 1.46, "slope_cm-1_per_GPa": 4.1, "kinetic_energy_and_motion": "O 77%, Cu 23%; stretches Cu–O"}, {"frequency_cm-1": 590, "symmetry": "Tg", "allowed_in": "Raman", "gruneisen_parameter": 1.37, "slope_cm-1_per_GPa": 3.8, "kinetic_energy_and_motion": "O 100%"}, {"frequency_cm-1": 599, "symmetry": "Eg", "allowed_in": "Raman", "gruneisen_parameter": 1.2, "slope_cm-1_per_GPa": 3.4, "kinetic_energy_and_motion": "O 100%; stretches Cu–O"}, {"frequency_cm-1": 604, "symmetry": "Tu", "allowed_in": "infrared", "gruneisen_parameter": 1.48, "slope_cm-1_per_GPa": 4.3, "kinetic_energy_and_motion": "O 88%; stretches Cu–O"}], "bulk_modulus_GPa": 211}, "structure": {"cell": {"a": 7.379}, "sites": [["Gd", "2a", 0, 0, 0], ["Cu", "6b", 0, 0.5, 0.5], ["Fe", "8c", 0.25, 0.25, 0.25], ["O", "24g", 0, 0.1654, 0.3096]], "relaxed_in": "r²SCAN+U (U = 2.5 eV on Fe)", "starting_structure": "a measured one from the Crystallography Open Database"}, "ground_state": {"method": "r²SCAN+U", "program": "dft", "energy_above_hull_meV_per_atom": 13, "magnetic_order": "antiferromagnetic"}, "notes_on_the_results": {"notes": ["A separate calculation of its harmonic spectrum, by frozen waves, found no imaginary mode at its own wavevectors."]}, "run_times": {"this_property": ["r²SCAN+U relaxation in a fixed cell, 3 runs (40 atoms, 5×5×5 k-mesh, spin-polarised): from 43 s (3 steps) to 68 s (1 step) on 16 vCPUs (AMD EPYC), summing to 2.7 min.", "r²SCAN+U finite-difference Γ-point phonons with their ground state, 3 runs (40 atoms, 54 k-points, spin-polarised): 19 to 20 min each on 16 vCPUs (Intel Xeon), summing to 57 min.", "Together these used 16 vCPU-hours."]}}